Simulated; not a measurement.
{"series": "Guests put into the same voids of amorphous Ru₇₂B₂₈", "what_changes": "the guest", "about": "These values are gathered from the members' own records, and the series may have further members that aren't given here. A pair of members is compared in the methods that have both. The methods disagree on it if two put it in opposite orders, each by more than any stated margin, and it's otherwise too close to tell if one is within that margin. Signs are counted likewise. A percentage is null where the mean size is within the margin. Agreement between methods doesn't show that they're right.", "quantities": [{"quantity": "the mean solution energy of an extra atom that was put into a void, against its element, in eV", "methods_and_checks": ["Plane-wave PAW DFT, on paths that a learned potential proposed, in cells of 100 to 120 atoms that learned potentials quenched. The other methods are single points on them, and PBEsol's and RPBE's are scaled to their own volumes. This missed its check. In 16 scored cases in Pd–Cu–Si and Fe–Ni–B glasses, the main method's mean barrier was on average 58% from the measured activation energy of diffusion (as tabulated by Faupel et al., Rev. Mod. Phys., 2003), and too low in all, where our mark was 25%. So these single hops' barriers and rates shouldn't be taken for those of long-range diffusion. Changes between guests in one glass were off by a mean of 0.84 eV, or 95% of their measured size, and 29 of the 45 over 0.3 eV had the right sign. No solution energy was checked. Sites differ, so in nitrides and carbides a case's mean solution energy has a standard error of about 0.24 eV (34% of its typical size), and its mean barrier one of 0.23 eV (18%). In other hosts those are 0.16 eV (26%) and 0.18 eV (16%)."], "members": [{"member": "Be", "r²SCAN": -0.62, "PBEsol": -0.65, "RPBE": -0.59}, {"member": "B", "r²SCAN": -0.7, "PBEsol": -0.81, "RPBE": -0.67}, {"member": "Na", "note": "In 1 of 6 places it took a host atom's site. Its record has doubts on 1 of 6 places.", "r²SCAN": 2.62, "PBEsol": 2.98, "RPBE": 2.79}, {"member": "Mg", "note": "In 2 of 6 places it took a host atom's site. Its record has doubts on 1 of 6 places.", "r²SCAN": 0.72, "PBEsol": 0.83}, {"member": "Al", "note": "In 2 of 6 places it took a host atom's site. Its record has doubts on 1 of 6 places.", "r²SCAN": -0.36, "PBEsol": -0.28, "RPBE": -0.31}, {"member": "Si", "note": "In 1 of 6 places it took a host atom's site.", "r²SCAN": -0.66, "PBEsol": -0.75, "RPBE": -0.59}, {"member": "P", "note": "In 3 of 6 places it took a host atom's site. Its record has doubts on 1 of 6 places.", "r²SCAN": -0.88, "PBEsol": -0.98}, {"member": "K", "note": "In 5 of 6 places it took a host atom's site. Its record has doubts on 1 of 6 places.", "r²SCAN": 4.53, "PBEsol": 4.77, "RPBE": 4.8}, {"member": "Ti", "note": "In 4 of 6 places it took a host atom's site. Its record has doubts on 1 of 6 places.", "r²SCAN": -1.14, "PBEsol": -0.97, "RPBE": -0.95}, {"member": "V", "note": "In 2 of 6 places it took a host atom's site.", "PBEsol": -0.53}, {"member": "Cr"}, {"member": "Mn"}, {"member": "Fe"}, {"member": "Co"}, {"member": "Ni"}, {"member": "Cu", "note": "In 3 of 6 places it took a host atom's site.", "r²SCAN": 1.06, "PBEsol": 1.03, "RPBE": 1.07}, {"member": "Zn", "note": "In 2 of 6 places it took a host atom's site. Its record has doubts on 1 of 6 places.", "PBEsol": 0.81, "RPBE": 0.86}, {"member": "Ga", "note": "In 3 of 6 places it took a host atom's site. Its record has doubts on 1 of 6 places.", "r²SCAN": 0.1, "PBEsol": 0.17, "RPBE": 0.2}, {"member": "Ge", "note": "In 4 of 6 places it took a host atom's site. Its record has doubts on 1 of 6 places.", "r²SCAN": 0.3, "PBEsol": 0.22, "RPBE": 0.32}, {"member": "Zr", "note": "In 2 of 6 places it took a host atom's site. Its record has doubts on 3 of 6 places.", "r²SCAN": -0.94, "RPBE": -0.81}, {"member": "Nb", "note": "In 3 of 6 places it took a host atom's site. Its record has doubts on 1 of 6 places.", "r²SCAN": -0.39, "PBEsol": -0.29, "RPBE": -0.33}, {"member": "Ru", "note": "In 3 of 6 places it took a host atom's site. Its record has doubts on 3 of 6 places.", "PBEsol": 0.67, "RPBE": 0.66}, {"member": "Rh", "note": "In 1 of 6 places it took a host atom's site. Its record has doubts on 1 of 6 places.", "r²SCAN": 0.82, "PBEsol": 0.78, "RPBE": 0.78}, {"member": "Pd", "note": "In 3 of 6 places it took a host atom's site.", "PBEsol": 1.28, "RPBE": 1.27}, {"member": "Ag", "note": "In 4 of 6 places it took a host atom's site.", "r²SCAN": 2.29, "PBEsol": 2.22, "RPBE": 2.23}, {"member": "In", "note": "In 3 of 6 places it took a host atom's site. Its record has doubts on 1 of 6 places.", "PBEsol": 1.48, "RPBE": 1.57}, {"member": "Sn", "note": "In 3 of 6 places it took a host atom's site. Its record has doubts on 1 of 6 places.", "r²SCAN": 0.87, "PBEsol": 0.83, "RPBE": 0.93}, {"member": "Sb", "note": "In 3 of 6 places it took a host atom's site. Its record has doubts on 2 of 6 places.", "r²SCAN": 1.08, "PBEsol": 0.98, "RPBE": 1.07}, {"member": "La", "note": "In 2 of 6 places it took a host atom's site. Its record has doubts on 4 of 6 places.", "r²SCAN": 0.67, "RPBE": 0.66}, {"member": "Hf", "note": "In 3 of 6 places it took a host atom's site.", "PBEsol": -0.61, "RPBE": -0.6}, {"member": "Ta", "note": "In 4 of 6 places it took a host atom's site. Its record has doubts on 1 of 6 places.", "r²SCAN": -0.55, "PBEsol": -0.37, "RPBE": -0.46}, {"member": "W", "note": "In 4 of 6 places it took a host atom's site.", "PBEsol": 0.76, "RPBE": 0.72}, {"member": "Re", "note": "In 3 of 6 places it took a host atom's site.", "r²SCAN": 0.89, "PBEsol": 0.95, "RPBE": 0.89}, {"member": "Ir", "note": "In 3 of 6 places it took a host atom's site.", "r²SCAN": 0.88, "PBEsol": 0.93, "RPBE": 0.85}, {"member": "Pt", "note": "In 4 of 6 places it took a host atom's site. Its record has doubts on 1 of 6 places.", "PBEsol": 0.81}, {"member": "Au", "note": "In 3 of 6 places it took a host atom's site. Its record has doubts on 1 of 6 places.", "r²SCAN": 1.9, "PBEsol": 1.87}, {"member": "Bi", "note": "In 2 of 6 places it took a host atom's site. Its record has doubts on 1 of 6 places.", "r²SCAN": 2.54, "PBEsol": 2.4, "RPBE": 2.48}]}, {"quantity": "the mean barrier of the lowest single hop that was found from where it came to rest, in eV", "methods_and_checks": ["Plane-wave PAW DFT, on paths that a learned potential proposed, in cells of 100 to 120 atoms that learned potentials quenched. The other methods are single points on them, and PBEsol's and RPBE's are scaled to their own volumes. This missed its check. In 16 scored cases in Pd–Cu–Si and Fe–Ni–B glasses, the main method's mean barrier was on average 58% from the measured activation energy of diffusion (as tabulated by Faupel et al., Rev. Mod. Phys., 2003), and too low in all, where our mark was 25%. So these single hops' barriers and rates shouldn't be taken for those of long-range diffusion. Changes between guests in one glass were off by a mean of 0.84 eV, or 95% of their measured size, and 29 of the 45 over 0.3 eV had the right sign. No solution energy was checked. Sites differ, so in nitrides and carbides a case's mean solution energy has a standard error of about 0.24 eV (34% of its typical size), and its mean barrier one of 0.23 eV (18%). In other hosts those are 0.16 eV (26%) and 0.18 eV (16%)."], "members": [{"member": "Be", "r²SCAN": 1.25, "PBEsol": 1.35, "RPBE": 1.16}, {"member": "B", "r²SCAN": 1.04, "PBEsol": 1.12, "RPBE": 0.98}, {"member": "Na", "note": "In 1 of 6 places it took a host atom's site. Its record has doubts on 1 of 6 places.", "r²SCAN": 1.7, "PBEsol": 1.75}, {"member": "Mg", "note": "In 2 of 6 places it took a host atom's site. Its record has doubts on 1 of 6 places.", "r²SCAN": 2.04, "PBEsol": 2.17, "RPBE": 1.94}, {"member": "Al", "note": "In 2 of 6 places it took a host atom's site. Its record has doubts on 1 of 6 places.", "PBEsol": 2.15, "RPBE": 1.88}, {"member": "Si", "note": "In 1 of 6 places it took a host atom's site.", "r²SCAN": 1.24, "PBEsol": 1.29, "RPBE": 1.12}, {"member": "P", "note": "In 3 of 6 places it took a host atom's site. Its record has doubts on 1 of 6 places.", "r²SCAN": 1.47, "PBEsol": 1.55}, {"member": "K", "note": "In 5 of 6 places it took a host atom's site. Its record has doubts on 1 of 6 places.", "r²SCAN": 2.45, "PBEsol": 2.49, "RPBE": 2.35}, {"member": "Ti", "note": "In 4 of 6 places it took a host atom's site. Its record has doubts on 1 of 6 places.", "r²SCAN": 1.73, "PBEsol": 1.79}, {"member": "V", "note": "In 2 of 6 places it took a host atom's site.", "r²SCAN": 1.66, "PBEsol": 1.78, "RPBE": 1.57}, {"member": "Cr"}, {"member": "Mn"}, {"member": "Fe"}, {"member": "Co"}, {"member": "Ni"}, {"member": "Cu", "note": "In 3 of 6 places it took a host atom's site.", "r²SCAN": 1.58, "PBEsol": 1.71, "RPBE": 1.51}, {"member": "Zn", "note": "In 2 of 6 places it took a host atom's site. Its record has doubts on 1 of 6 places.", "r²SCAN": 1.45, "PBEsol": 1.52, "RPBE": 1.36}, {"member": "Ga", "note": "In 3 of 6 places it took a host atom's site. Its record has doubts on 1 of 6 places.", "r²SCAN": 1.63, "RPBE": 1.53}, {"member": "Ge", "note": "In 4 of 6 places it took a host atom's site. Its record has doubts on 1 of 6 places.", "r²SCAN": 1.76, "PBEsol": 1.86, "RPBE": 1.66}, {"member": "Zr", "note": "In 2 of 6 places it took a host atom's site. Its record has doubts on 3 of 6 places.", "r²SCAN": 2.05, "PBEsol": 2.11, "RPBE": 1.91}, {"member": "Nb", "note": "In 3 of 6 places it took a host atom's site. Its record has doubts on 1 of 6 places.", "r²SCAN": 2.29, "PBEsol": 2.41, "RPBE": 2.19}, {"member": "Ru", "note": "In 3 of 6 places it took a host atom's site. Its record has doubts on 3 of 6 places.", "PBEsol": 1.97, "RPBE": 1.72}, {"member": "Rh", "note": "In 1 of 6 places it took a host atom's site. Its record has doubts on 1 of 6 places.", "r²SCAN": 1.51, "PBEsol": 1.6}, {"member": "Pd", "note": "In 3 of 6 places it took a host atom's site.", "r²SCAN": 1.51, "PBEsol": 1.58, "RPBE": 1.45}, {"member": "Ag", "note": "In 4 of 6 places it took a host atom's site.", "r²SCAN": 2.12, "PBEsol": 2.09, "RPBE": 2.0}, {"member": "In", "note": "In 3 of 6 places it took a host atom's site. Its record has doubts on 1 of 6 places.", "r²SCAN": 1.99, "PBEsol": 2.22, "RPBE": 1.9}, {"member": "Sn", "note": "In 3 of 6 places it took a host atom's site. Its record has doubts on 1 of 6 places.", "r²SCAN": 2.23, "PBEsol": 2.42, "RPBE": 2.13}, {"member": "Sb", "note": "In 3 of 6 places it took a host atom's site. Its record has doubts on 2 of 6 places.", "r²SCAN": 2.03, "PBEsol": 2.07, "RPBE": 1.94}, {"member": "La", "note": "In 2 of 6 places it took a host atom's site. Its record has doubts on 4 of 6 places.", "r²SCAN": 2.68, "PBEsol": 2.95, "RPBE": 2.59}, {"member": "Hf", "note": "In 3 of 6 places it took a host atom's site.", "r²SCAN": 1.89, "PBEsol": 2.04, "RPBE": 1.85}, {"member": "Ta", "note": "In 4 of 6 places it took a host atom's site. Its record has doubts on 1 of 6 places.", "r²SCAN": 2.17, "PBEsol": 2.3, "RPBE": 2.07}, {"member": "W", "note": "In 4 of 6 places it took a host atom's site.", "r²SCAN": 1.89, "PBEsol": 1.97, "RPBE": 1.8}, {"member": "Re", "note": "In 3 of 6 places it took a host atom's site.", "r²SCAN": 1.81, "PBEsol": 1.89, "RPBE": 1.71}, {"member": "Ir", "note": "In 3 of 6 places it took a host atom's site.", "r²SCAN": 1.91, "PBEsol": 2.02, "RPBE": 1.8}, {"member": "Pt", "note": "In 4 of 6 places it took a host atom's site. Its record has doubts on 1 of 6 places.", "PBEsol": 1.93, "RPBE": 1.68}, {"member": "Au", "note": "In 3 of 6 places it took a host atom's site. Its record has doubts on 1 of 6 places.", "r²SCAN": 2.39, "PBEsol": 2.47, "RPBE": 2.25}, {"member": "Bi", "note": "In 2 of 6 places it took a host atom's site. Its record has doubts on 1 of 6 places.", "r²SCAN": 2.42, "PBEsol": 2.47, "RPBE": 2.27}]}, {"quantity": "the mean energy at that hop's top, against the guest's element, in eV", "methods_and_checks": ["Plane-wave PAW DFT, on paths that a learned potential proposed, in cells of 100 to 120 atoms that learned potentials quenched. The other methods are single points on them, and PBEsol's and RPBE's are scaled to their own volumes. This missed its check. In 16 scored cases in Pd–Cu–Si and Fe–Ni–B glasses, the main method's mean barrier was on average 58% from the measured activation energy of diffusion (as tabulated by Faupel et al., Rev. Mod. Phys., 2003), and too low in all, where our mark was 25%. So these single hops' barriers and rates shouldn't be taken for those of long-range diffusion. Changes between guests in one glass were off by a mean of 0.84 eV, or 95% of their measured size, and 29 of the 45 over 0.3 eV had the right sign. No solution energy was checked. Sites differ, so in nitrides and carbides a case's mean solution energy has a standard error of about 0.24 eV (34% of its typical size), and its mean barrier one of 0.23 eV (18%). In other hosts those are 0.16 eV (26%) and 0.18 eV (16%)."], "members": [{"member": "Be", "r²SCAN": 0.63, "PBEsol": 0.7, "RPBE": 0.57}, {"member": "B", "r²SCAN": 0.34, "PBEsol": 0.31, "RPBE": 0.31}, {"member": "Na", "note": "In 1 of 6 places it took a host atom's site. Its record has doubts on 1 of 6 places.", "r²SCAN": 4.32, "PBEsol": 4.72, "RPBE": 4.41}, {"member": "Mg", "note": "In 2 of 6 places it took a host atom's site. Its record has doubts on 1 of 6 places.", "r²SCAN": 2.76, "PBEsol": 3.01, "RPBE": 2.68}, {"member": "Al", "note": "In 2 of 6 places it took a host atom's site. Its record has doubts on 1 of 6 places.", "PBEsol": 1.86, "RPBE": 1.57}, {"member": "Si", "note": "In 1 of 6 places it took a host atom's site.", "r²SCAN": 0.57, "PBEsol": 0.54, "RPBE": 0.53}, {"member": "P", "note": "In 3 of 6 places it took a host atom's site. Its record has doubts on 1 of 6 places.", "r²SCAN": 0.59, "PBEsol": 0.57}, {"member": "K", "note": "In 5 of 6 places it took a host atom's site. Its record has doubts on 1 of 6 places.", "r²SCAN": 6.98, "PBEsol": 7.27, "RPBE": 7.15}, {"member": "Ti", "note": "In 4 of 6 places it took a host atom's site. Its record has doubts on 1 of 6 places.", "r²SCAN": 0.6, "PBEsol": 0.82, "RPBE": 0.67}, {"member": "V", "note": "In 2 of 6 places it took a host atom's site.", "r²SCAN": 1.02, "PBEsol": 1.25, "RPBE": 1.07}, {"member": "Cr"}, {"member": "Mn"}, {"member": "Fe"}, {"member": "Co"}, {"member": "Ni"}, {"member": "Cu", "note": "In 3 of 6 places it took a host atom's site.", "r²SCAN": 2.63, "PBEsol": 2.74, "RPBE": 2.58}, {"member": "Zn", "note": "In 2 of 6 places it took a host atom's site. Its record has doubts on 1 of 6 places.", "r²SCAN": 2.21, "PBEsol": 2.33, "RPBE": 2.22}, {"member": "Ga", "note": "In 3 of 6 places it took a host atom's site. Its record has doubts on 1 of 6 places.", "r²SCAN": 1.74, "PBEsol": 1.79, "RPBE": 1.73}, {"member": "Ge", "note": "In 4 of 6 places it took a host atom's site. Its record has doubts on 1 of 6 places.", "r²SCAN": 2.06, "PBEsol": 2.08}, {"member": "Zr", "note": "In 2 of 6 places it took a host atom's site. Its record has doubts on 3 of 6 places.", "r²SCAN": 1.11, "PBEsol": 1.3, "RPBE": 1.1}, {"member": "Nb", "note": "In 3 of 6 places it took a host atom's site. Its record has doubts on 1 of 6 places.", "r²SCAN": 1.89, "PBEsol": 2.12, "RPBE": 1.86}, {"member": "Ru", "note": "In 3 of 6 places it took a host atom's site. Its record has doubts on 3 of 6 places.", "r²SCAN": 2.51, "PBEsol": 2.63, "RPBE": 2.38}, {"member": "Rh", "note": "In 1 of 6 places it took a host atom's site. Its record has doubts on 1 of 6 places.", "r²SCAN": 2.33, "PBEsol": 2.39, "RPBE": 2.2}, {"member": "Pd", "note": "In 3 of 6 places it took a host atom's site.", "r²SCAN": 2.88, "PBEsol": 2.87, "RPBE": 2.72}, {"member": "Ag", "note": "In 4 of 6 places it took a host atom's site.", "r²SCAN": 4.41, "PBEsol": 4.31, "RPBE": 4.23}, {"member": "In", "note": "In 3 of 6 places it took a host atom's site. Its record has doubts on 1 of 6 places.", "r²SCAN": 3.42, "PBEsol": 3.7, "RPBE": 3.47}, {"member": "Sn", "note": "In 3 of 6 places it took a host atom's site. Its record has doubts on 1 of 6 places.", "r²SCAN": 3.1, "PBEsol": 3.25, "RPBE": 3.05}, {"member": "Sb", "note": "In 3 of 6 places it took a host atom's site. Its record has doubts on 2 of 6 places.", "r²SCAN": 3.11, "PBEsol": 3.05, "RPBE": 3.01}, {"member": "La", "note": "In 2 of 6 places it took a host atom's site. Its record has doubts on 4 of 6 places.", "r²SCAN": 3.35, "PBEsol": 3.71, "RPBE": 3.25}, {"member": "Hf", "note": "In 3 of 6 places it took a host atom's site.", "r²SCAN": 1.16, "PBEsol": 1.42, "RPBE": 1.25}, {"member": "Ta", "note": "In 4 of 6 places it took a host atom's site. Its record has doubts on 1 of 6 places.", "PBEsol": 1.92, "RPBE": 1.6}, {"member": "W", "note": "In 4 of 6 places it took a host atom's site.", "r²SCAN": 2.68, "PBEsol": 2.73, "RPBE": 2.51}, {"member": "Re", "note": "In 3 of 6 places it took a host atom's site.", "r²SCAN": 2.7, "PBEsol": 2.84, "RPBE": 2.6}, {"member": "Ir", "note": "In 3 of 6 places it took a host atom's site.", "r²SCAN": 2.79, "PBEsol": 2.95, "RPBE": 2.65}, {"member": "Pt", "note": "In 4 of 6 places it took a host atom's site. Its record has doubts on 1 of 6 places.", "r²SCAN": 2.62, "PBEsol": 2.74, "RPBE": 2.47}, {"member": "Au", "note": "In 3 of 6 places it took a host atom's site. Its record has doubts on 1 of 6 places.", "r²SCAN": 4.29, "PBEsol": 4.34, "RPBE": 4.07}, {"member": "Bi", "note": "In 2 of 6 places it took a host atom's site. Its record has doubts on 1 of 6 places.", "r²SCAN": 4.95, "PBEsol": 4.87, "RPBE": 4.75}]}]}